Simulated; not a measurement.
{"formula": "Rb2TbYO4", "space_group": "P-3m1", "property": "point defect", "of": {"defect": "O vacancy", "site": ["O", "2d", "1/3", "2/3", 0.5877]}, "method": {"name": "HSE06 supercell at one k-point, with the atoms held where r²SCAN left them after a search in PBEsol, and corrected for its size", "program": "VASP 6.6.1, with our DFT code for the band gap and the permittivities, and pydefect 0.10.1 for the correction", "known_error": "Seven anion vacancies' levels were 0.5 eV from measured ones on average."}, "notes": ["The remaining notes are on the crystal's structure and ground state.", "Tb is calculated as trivalent, with its 4f electrons held in the core, so their moment and levels are left out. Its PAW file is pslibrary's, regenerated with an added f projector that was set by agreement with VASP.", "Tb's filled 4f level can really lie above the anions' bands, and narrow the gap greatly.", "The gap in r²SCAN is usually too narrow, unless a real 4f level lies inside it."], "caution": "Some of these results are doubtful; see the notes after them.", "values": {"host_band_gap_eV": 5.31, "stable_charges": [2, 1, 0], "further_charges_may_be_stable": true, "transition_levels": [{"charges": "+2/+1", "above_valence_band_eV": 2.56, "below_conduction_band_eV": 2.74}, {"charges": "+1/0", "above_valence_band_eV": 4.09, "below_conduction_band_eV": 1.21}]}, "structure": {"cell": {"a": 3.489, "c": 13.017}, "sites": [["Rb", "2d", "1/3", "2/3", 0.2505], ["Tb", "1a", 0, 0, 0], ["Y", "1b", 0, 0, 0.5], ["O", "2d", "1/3", "2/3", 0.5877], ["O", "2d", "1/3", "2/3", 0.9112]], "relaxed_in": "r²SCAN", "starting_structure": "a calculated one from the Open Quantum Materials Database"}, "ground_state": {"method": "r²SCAN", "program": "our DFT code", "energy_above_hull_meV_per_atom": 0, "magnetic_order_without_4f_moments": "none"}, "notes_on_the_results": {"notes": ["Charges from +2 to 0 were calculated, in a supercell of 72 atoms whose images lie 10.5 Å apart. There, at one mean-value k-point, away from Γ, VASP relaxed six defect structures with PBEsol, and then, with r²SCAN, the best at each charge that the defect held. A relaxation stops, often at its first step in the second functional, once it is predicted to gain under 4 meV more in the first or 8 meV in the second, and that gain is counted. One that runs out of steps may have up to 50 meV left. The size correction (after Kumagai and Oba) uses a static permittivity of 9.9 to 15.9 by axis. Of two sites it is on the one that is lowest at a charge of +2, by 0.02 eV in PBEsol. Its other charges were started only there, and on another site its levels may differ.", "VASP then ran HSE06 on three of the defect's structures and on the perfect cell, with the atoms held. Those are the states that were stable in r²SCAN or might become so, and the hybrid hasn't tested any other charge. The valence-band top is the perfect cell's highest level, moved by r²SCAN's step from its k-point to the true top, and the gap of 5.3 eV is HSE06's by our DFT code. The 4f electrons of Tb are held in the core, so any band edge, level or trapping that they would bring is left out.", "As the Fermi level rises through the gap, the defect's charge goes from +2 to +1, then 0. (+2/+1) lies 2.56 eV above the valence-band top and 2.74 eV below the conduction-band bottom. (+1/0) lies 4.09 eV above the valence-band top and 1.21 eV below the conduction-band bottom. No negative state was found to be stable in the gap.", "Counting from the valence-band top, the study from r²SCAN's energies, in the same gap, has (+2/+1) at 2.50 eV; (+1/0) at 4.15 eV.", "At a charge of +2, its 3 nearest Y (at first 2.32 Å away) move about 0.25 Å outwards. At a charge of +1, with one unpaired electron and 86% of the atoms' spin on three Y and three Rb, its 3 nearest Y (at first 2.32 Å away) move about 0.1 Å outwards. At a charge of 0, its 3 nearest Y (at first 2.32 Å away) move about 0.1 Å outwards.", "No run was made at a negative charge, since the search stops where PBEsol shows no level of the defect's own for more electrons, so such a state isn't ruled out.", "HSE06 often makes so wide a gap too narrow, by a few tenths of an eV or, in the widest, by over 2 eV, so levels may lie further from one edge or both than is given, and one just inside the true gap may be missed."]}, "run_times": {"this_property": ["Our DFT code, r²SCAN single point (8 atoms, 98 k-points): 7 s on 4 vCPUs (Intel Xeon).", "Our DFT code, HSE06 single point with band energies (8 atoms, 54 k-points, bands at 2 k-points): 17 s on 16 vCPUs (AMD EPYC).", "Our DFT code, r²SCAN single point with band energies (8 atoms, 225 k-points, bands at 4 k-points): 11 s on 4 vCPUs (Intel Xeon).", "Our DFT code, r²SCAN DFPT Γ-point phonons, permittivity and Born charges with their ground state (8 atoms, 98 k-points, 128-point k-mesh for the field's response in a reduced basis, 576-point k-mesh for the sum of the electric susceptibility): 57 s on 16 vCPUs (AMD EPYC).", "pydefect, finite-size charge corrections, 8 runs: 2 to 3 s each on 4 vCPUs, summing to 17 s.", "Its runs, timed or not, include those on the perfect crystal, and the semilocal search for the defect's structures."]}}